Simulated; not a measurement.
{"formula": "ZrS2", "space_group": "P-3m1", "property": "an insulator's quasiparticle gap, with spin–orbit coupling", "method": {"name": "G₀W₀ with spin–orbit coupling, starting from the crystal as relaxed in r²SCAN+rVV10", "program": "dft", "run_in": "G₀W₀ with spin–orbit coupling", "as_run": ["G₀W₀ from r²SCAN, by the DFT code, on the structure that r²SCAN+rVV10 relaxed in the DFT code, with the screening's full dependence on frequency and without phonons. Each band edge is then moved as spin–orbit coupling moves it in r²SCAN."], "by_quantity": ["band gap, least direct gap: G₀W₀ from r²SCAN, plus r²SCAN's shift by spin–orbit coupling"], "in_general": "One step of many-body perturbation theory corrects the band edges, usually r²SCAN's. With elements beyond Ni, each then moves as spin–orbit coupling moves it in r²SCAN. Excitons and phonons are left out. On 23 heavy-atom crystals it missed measured gaps by 0.2 eV on average and 0.9 at worst, mostly too wide. Beyond those, CsF's was 0.8 too narrow. Copper's filled d levels make gaps about 1 eV too narrow, probably partly because our basis is incomplete. The DFT code calculates the quasiparticle levels, and r²SCAN's with and without the coupling. Our own scripts extrapolate the first in plane waves and k-points, interpolate them onto the crystal's denser bands, and add the coupling's effect.", "caveats": ["No parameter was fitted to measurement, but r²SCAN is G₀W₀'s usual start here because it came nearest to measured gaps in tests, which may have included this crystal."]}, "notes": ["G₀W₀ from r²SCAN, by the DFT code, on the structure that r²SCAN+rVV10 relaxed in the DFT code, with the screening's full dependence on frequency and without phonons. Each band edge is then moved as spin–orbit coupling moves it in r²SCAN."], "structure": {"cell": {"a": 3.674, "c": 5.86}, "sites": [["Zr", "1a", 0, 0, 0], ["S", "2d", "1/3", "2/3", 0.2462]], "relaxed_in": "r²SCAN+rVV10", "starting_structure": "a calculated one from the Materials Project"}, "values": {"band_gap_by_G₀W₀_plus_r²SCAN's_shift_by_spin–orbit_coupling_in_eV": 1.93, "least_direct_gap_by_G₀W₀_plus_r²SCAN's_shift_by_spin–orbit_coupling_in_eV": 2.6, "excess_of_the_least_direct_gap_over_the_band_gap_by_G₀W₀_plus_r²SCAN's_shift_by_spin–orbit_coupling_in_eV": 0.67}, "notes_on_the_results": {"notes": ["Band gap in G₀W₀, with spin–orbit coupling: 1.93 eV, indirect, from Γ to L. The least direct gap is 2.60 eV, at Γ. Without the coupling the band gap is 1.94 eV. The steps and the error that follow are of that gap.", "In r²SCAN without rVV10, G₀W₀'s two edge states lie 1.19 eV apart. With bare exact exchange in place of r²SCAN's exchange and correlation they would lie 7.9 eV apart, so screening takes back 6.0 eV. The quasiparticles' weights Z are 0.75 at the top and 0.76 at the bottom.", "Convergence: 240 k-points, with the screening and the empty bands cut off at 100 eV, give an unconverged 1.85 eV. Extrapolating the mesh, from 144 and 240 points, changes that by +0.03 eV. Extrapolating the basis, by runs with harder PAW files and cutoffs of up to 400 eV on a coarser mesh, and by a remainder that is fitted to higher cutoffs in small cells, changes it by +0.06 eV. The numerical error is about ±0.07 eV, mostly from the basis."], "on_the_method": {"caveats": ["The numerical error is about ±0.07 eV, mostly from the basis."], "uncertainty_of_the_calculation": {"band gap": "0.07 eV"}}}, "run_times": {"this_calculation": ["G₀W₀@r²SCAN quasiparticle energies with their ground state, 6 runs (3 atoms): from 5 s (9 k-points, 168 bands, 100 eV screening cutoff) to 4.9 min (240 k-points, 168 bands, 100 eV screening cutoff) on 4 vCPUs (Intel Xeon), summing to 11 min.", "r²SCAN+rVV10 single point with band energies, 2 runs (3 atoms, 144 k-points): 2 s (bands at 2 k-points) and 3 s (bands at 48 k-points) on 4 vCPUs (AMD EPYC).", "r²SCAN single point, 2 runs (3 atoms): 1 s (144 k-points) and 2 s (700 k-points) on 4 vCPUs (AMD EPYC).", "r²SCAN single point with band energies, 3 runs (3 atoms, 144 k-points): from 1 s (bands at 2 k-points) to 2 s (bands at 41 k-points) on 4 vCPUs (AMD EPYC), summing to 5 s.", "r²SCAN+SOC single point with band energies (3 atoms, 144 k-points, with a search for the band edges over many further k-points): 27 s on 4 vCPUs (Intel Xeon).", "Together these used 45 vCPU-minutes."]}}